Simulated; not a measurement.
{"series": "Exchange of H in AlH3(NMe3) with a co-reactant, in the gas", "what_changes": "the co-reactant", "about": "These values are gathered from the members' own records, and the series may have further members that aren't given here. A pair of members is compared in the methods that have both. The methods disagree on it if two put it in opposite orders, each by more than any stated margin, and it's otherwise too close to tell if one is within that margin. Signs are counted likewise. A percentage is null where the mean size is within the margin. Agreement between methods doesn't show that they're right.", "quantities": [{"quantity": "the reaction's enthalpy at 298 K, in kJ/mol", "methods_and_checks": ["Single points, in Gaussian bases, on PBE0-D3(BJ) structures, with shared vibrational and spin–orbit terms. CCSD(T) is in a triple-zeta basis, with MP2's correction to quadruple zeta. A member may never have been made. The check that follows covers only the members that are marked as within it. On 30 measured exchange enthalpies (nearly all the mean, per ligand, of replacing all of a centre's halides, methyls or hydrides with HF or water), ωB97M-V is off by a mean of 5 kJ/mol (11%), and passes the marks that were set beforehand."], "members": [{"member": "HF, which leaves F on the centre and gives H–H", "note": "It's within the check.", "ωB97M-V": -181.9, "PBE0-D3(BJ)": -172.6, "r²SCAN-D4": -189.7, "ωB97M(2)": -181.1, "CCSD(T)": -184.9}, {"member": "NH3, which leaves NH2 on the centre and gives H–H", "ωB97M-V": -66.4, "PBE0-D3(BJ)": -61.0, "r²SCAN-D4": -70.1, "ωB97M(2)": -65.2, "CCSD(T)": -68.4}, {"member": "H2O, which leaves OH on the centre and gives H–H", "ωB97M-V": -120.1, "PBE0-D3(BJ)": -112.2, "r²SCAN-D4": -126.4, "ωB97M(2)": -119.6, "CCSD(T)": -123.0}], "agreement": {"margin": 4.0, "all methods": {"on_each_member's_sign": {"agree": 3, "disagree": 0}, "on_each_pair's_order": {"agree": 3, "disagree": 0}}, "PBE0-D3(BJ) against ωB97M-V": {"on_each_member's_sign": {"agree": 3, "disagree": 0}, "on_each_pair's_order": {"agree": 3, "disagree": 0}, "mean_difference": 7.53, "mean_absolute_difference_as_percent_of_the_mean_size": 6.1, "mean_absolute_difference_in_changes_between_members_as_percent_of_their_mean_size": 3.4}, "r²SCAN-D4 against ωB97M-V": {"on_each_member's_sign": {"agree": 3, "disagree": 0}, "on_each_pair's_order": {"agree": 3, "disagree": 0}, "mean_difference": -5.93, "mean_absolute_difference_as_percent_of_the_mean_size": 4.8, "mean_absolute_difference_in_changes_between_members_as_percent_of_their_mean_size": 3.5}, "ωB97M(2) against ωB97M-V": {"on_each_member's_sign": {"agree": 3, "disagree": 0}, "on_each_pair's_order": {"agree": 3, "disagree": 0}, "mean_difference": 0.833, "mean_absolute_difference_as_percent_of_the_mean_size": 0.7, "mean_absolute_difference_in_changes_between_members_as_percent_of_their_mean_size": 0.6}, "CCSD(T) against ωB97M-V": {"on_each_member's_sign": {"agree": 3, "disagree": 0}, "on_each_pair's_order": {"agree": 3, "disagree": 0}, "mean_difference": -2.63, "mean_absolute_difference_as_percent_of_the_mean_size": 2.1, "mean_absolute_difference_in_changes_between_members_as_percent_of_their_mean_size": 0.9}}}, {"quantity": "the saddle point's enthalpy over the separate reactants at 298 K, in kJ/mol", "methods_and_checks": ["Single points, in Gaussian bases, on PBE0-D3(BJ) structures, with shared vibrational and spin–orbit terms. CCSD(T) is in a triple-zeta basis, with MP2's correction to quadruple zeta. A member may never have been made. The check that follows covers only the members that are marked as within it. A check on 9 measured activation energies (of β-hydride elimination from alkyls of B, Al and Ga, and of the decay of SiH4, Si2H6 and GeH4) missed its marks, as only 5 gave a saddle in PBE0. With ωB97M-V added for such saddles, 9 of the same cases give one, and ωB97M-V is off by a mean of 10 kJ/mol (6.3%), and most on Si2H6, whose saddle lies under its products. Its changes between like molecules are 83% off, and too few are clear for a verdict. Any complex of the two reactants isn't calculated here. Where a Lewis acid meets a base such as NH3 or H2O, the barrier from their complex can be higher by 100 kJ/mol or more."], "members": [{"member": "HF, which leaves F on the centre and gives H–H", "note": "The saddle lies below the separate reactants, which first bind to each other.", "ωB97M-V": -4.8, "PBE0-D3(BJ)": -9.6, "r²SCAN-D4": -20.2, "ωB97M(2)": 0.2, "CCSD(T)": 3.2}, {"member": "NH3, which leaves NH2 on the centre and gives H–H", "ωB97M-V": 71.6, "PBE0-D3(BJ)": 59.5, "r²SCAN-D4": 53.6, "ωB97M(2)": 77.0, "CCSD(T)": 76.1}, {"member": "H2O, which leaves OH on the centre and gives H–H", "ωB97M-V": 29.6, "PBE0-D3(BJ)": 21.8, "r²SCAN-D4": 11.9, "ωB97M(2)": 34.4, "CCSD(T)": 34.8}], "agreement": {"margin": 4.0, "all methods": {"on_each_member's_sign": {"agree": 2, "disagree": 0, "too_close_to_tell": 1}, "on_each_pair's_order": {"agree": 3, "disagree": 0}}, "PBE0-D3(BJ) against ωB97M-V": {"on_each_member's_sign": {"agree": 3, "disagree": 0}, "on_each_pair's_order": {"agree": 3, "disagree": 0}, "mean_difference": -8.23, "mean_absolute_difference_as_percent_of_the_mean_size": 23.3, "mean_absolute_difference_in_changes_between_members_as_percent_of_their_mean_size": 9.6}, "r²SCAN-D4 against ωB97M-V": {"on_each_member's_sign": {"agree": 3, "disagree": 0}, "on_each_pair's_order": {"agree": 3, "disagree": 0}, "mean_difference": -17.0, "mean_absolute_difference_as_percent_of_the_mean_size": 48.2, "mean_absolute_difference_in_changes_between_members_as_percent_of_their_mean_size": 3.4}, "ωB97M(2) against ωB97M-V": {"on_each_member's_sign": {"agree": 2, "disagree": 0, "too_close_to_tell": 1}, "on_each_pair's_order": {"agree": 3, "disagree": 0}, "mean_difference": 5.07, "mean_absolute_difference_as_percent_of_the_mean_size": 14.3, "mean_absolute_difference_in_changes_between_members_as_percent_of_their_mean_size": 0.8}, "CCSD(T) against ωB97M-V": {"on_each_member's_sign": {"agree": 2, "disagree": 0, "too_close_to_tell": 1}, "on_each_pair's_order": {"agree": 3, "disagree": 0}, "mean_difference": 5.9, "mean_absolute_difference_as_percent_of_the_mean_size": 16.7, "mean_absolute_difference_in_changes_between_members_as_percent_of_their_mean_size": 4.6}}}]}